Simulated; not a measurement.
{"formula": "Nd3NiGaS7", "space_group": "P6_3", "property": "surface energy and band edges", "of": {"face": "(1 0 -1 0)", "termination": "S, with S at 0.39 Å and Nd at 0.87 Å beneath it as cut"}, "method": {"name": "r²SCAN on a slab", "program": "our DFT code"}, "notes": ["The cut breaks 13.0 Nd–S (2.84 to 3.09 Å) bonds per nm², for the two new faces together.", "The slab is bare and stoichiometric. A learned potential (PET-OMat) chose its cut and starting positions, from which r²SCAN relaxed it, with its middle held.", "The remaining notes are on the crystal's structure and ground state.", "Nd is calculated as trivalent, with its 4f electrons held in the core, so their moment and levels are left out. Its PAW file is pslibrary's, regenerated with an added f projector that was set by agreement with VASP.", "r²SCAN can choose the wrong magnetic order, or give one to a crystal that really has none."], "caution": "Some of these results are doubtful; see the notes after them.", "structure": {"cell": {"a": 9.881, "c": 6.208}, "sites": [["Nd", "6c", 0.1554, 0.3757, 0], ["Ni", "2a", 0, 0, 0.3222], ["Ga", "2b", "1/3", "2/3", 0.4235], ["S", "2b", "1/3", "2/3", 0.7846], ["S", "6c", 0.0915, 0.5686, 0.2765], ["S", "6c", 0.0962, 0.2265, 0.5836]], "relaxed_in": "r²SCAN", "starting_structure": "a calculated one from the Materials Project", "slab": {"atoms": 72, "thickness_A": 25.7, "surface_cell": {"a": 6.21, "b": 9.88, "gamma": 90.0}}}, "values": {"surface_energy_J_per_m2": null, "ionisation_energy_eV": null, "electron_affinity_eV": null}, "ground_state": {"method": "r²SCAN", "program": "our DFT code", "energy_above_hull_meV_per_atom": 0, "magnetic_order_without_4f_moments": "antiferromagnetic"}, "notes_on_the_results": {"notes": ["Those differ slightly, which adds to the error of any difference between the runs, and can by itself fail a check.", "The slab, or the cell that it's set against, may not have kept the crystal's state of spins and orbitals. So its figures are unreliable, and none is given as a value.", "The remaining notes are on the crystal's structure and ground state.", "Without a U, the gap in r²SCAN of a compound with moments on an open d shell can be several times too narrow."], "on_the_method": {"known_error": "None applies, since it gives no value."}}, "run_times": {"this_property": ["The learned potential PET-OMat, first guess at the structure, which DFT may not use (24 atoms): 11 s on 4 vCPUs (AMD EPYC).", "The learned potential PET-OMat, screening and relaxations of candidate slabs, 5 runs: from 62 s (at most 96 atoms, 1 face) to 4.8 min (at most 96 atoms, 12 faces) on 16 vCPUs, summing to 11 min.", "Our DFT code, r²SCAN relaxation in a fixed cell, 5 runs (spin-polarised, cell with vacuum): from 67 s (48 atoms, 6 k-points, 7 steps) to 4.7 min (72 atoms, 12 k-points, 6 steps) on 16 vCPUs (AMD EPYC), summing to 13 min.", "Our DFT code, r²SCAN single point, 25 runs (spin-polarised): from 20 s (24 atoms, 36 k-points) to 25 min (96 atoms, 30 k-points, cell with vacuum) on 16 vCPUs (AMD EPYC), summing to 94 min.", "Our DFT code, r²SCAN single point (120 atoms, 25 k-points, spin-polarised, cell with vacuum): 20 min on 32 vCPUs (AMD EPYC).", "Our DFT code, r²SCAN single point with band energies, 4 runs (spin-polarised): from 23 s (24 atoms, 36 k-points, bands at 1 k-point) to 6.2 min (72 atoms, 12 k-points, bands at 17 k-points, cell with vacuum) on 16 vCPUs (AMD EPYC), summing to 17 min.", "Our DFT code, HSE06 single point with band energies (24 atoms, 36 k-points, bands at 2 k-points, spin-polarised): 9.3 min on 32 vCPUs (AMD EPYC).", "Our DFT code, HSE06 single point, unfinished, 2 runs (48 atoms, spin-polarised, cell with vacuum): 6.0 h (6 k-points) and 6.0 h (4 k-points) on 16 vCPUs (AMD EPYC).", "Our DFT code, HSE06 single point, unfinished (48 atoms, 9 k-points, spin-polarised, cell with vacuum): 5.0 h on 32 vCPUs (AMD EPYC).", "Our DFT code, r²SCAN single point, 2 runs (72 atoms, spin-polarised, cell with vacuum): 7.9 min (9 k-points) and 21 min (36 k-points) on 16 vCPUs (AMD EPYC).", "Our DFT code, r²SCAN relaxation in a fixed cell, 2 runs (spin-polarised, cell with vacuum, 6 steps): 5.9 min (48 atoms, 4 k-points) and 22 min (72 atoms, 9 k-points) on 16 vCPUs (AMD EPYC).", "Together these used 419 vCPU-hours.", "These runs were for 8 cuts of its faces together."]}}